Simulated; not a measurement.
{"formula": "SrRu2SiP", "space_group": "I4mm", "property": "surface energy and work function", "of": {"face": "(0 0 1)", "terminations": ["half a plane of Sr, with P at 1.53 Å beneath it as cut", "half a plane of Sr, with Si at 1.56 Å beneath it as cut"]}, "method": {"name": "r²SCAN on a slab", "program": "dft", "known_error": "In our r²SCAN tests, work functions were 0.2 eV too low on average and up to 0.7 (37 faces of 16 crystals), and five elements' mean surface energies within 21% of measurement; compounds' are untested."}, "notes": ["The surface stress is rough: in our test on one face of a metal, it went from 0.8 to 1.9 N/m with the mesh and the thickness.", "The cut leaves half of one plane on each side, and a face that ends in a whole plane can have very different values.", "The cut breaks 11.7 Sr–P (3.30 Å) and 11.7 Sr–Si (3.32 Å) bonds per nm², for the two new faces together.", "The slab's two sides differ, so its energy and stress are their means, and any pair of numbers is in the order of the terminations.", "The slab is bare and stoichiometric. A learned potential (PET-OMat) chose its cut and starting positions, from which r²SCAN relaxed it, with its middle held. A reconstruction may have been missed, and no other thickness was tried."], "caution": "Some of these results are doubtful; see the notes after them.", "values": {"mean_surface_energy_J_per_m2": 0.97, "work_function_eV": [1.24, 1.56], "mean_tensile_surface_stress_averaged_over_directions_N_per_m": 0.3, "outer_atoms_move_out_from_slab_middle_A": [{"Sr": -0.31}, {"Sr": -0.28}]}, "structure": {"cell": {"a": 4.141, "c": 10.506}, "sites": [["Sr", "2a", 0, 0, 0], ["Ru", "4b", 0, 0.5, 0.2454], ["Si", "2a", 0, 0, 0.3518], ["P", "2a", 0, 0, 0.6455]], "relaxed_in": "r²SCAN", "starting_structure": "a guess, made by putting other elements into another crystal's structure, and relaxing or resizing it with learned potentials", "slab": {"atoms": 30, "thickness_A": 15.8, "surface_cell": {"a": 5.86, "b": 5.86, "gamma": 90.0}}}, "ground_state": {"method": "r²SCAN", "program": "dft", "energy_above_hull_meV_per_atom": 5, "magnetic_order": "none"}, "notes_on_the_results": {"notes": ["Those differ slightly, which adds to the error of any difference between the runs, and can by itself fail a check.", "A work function as low as this is doubtful, and the real one is probably higher.", "Another cut of this face gives 1.03 J/m², as the mean of its two sides."]}, "run_times": {"this_property": ["The learned potential PET-OMat, first guess at the structure, which DFT may not use (5 atoms): 11 s on 4 vCPUs (AMD EPYC).", "The learned potential PET-OMat, screening and relaxations of candidate slabs, 3 runs (at most 112 atoms): from 43 s (1 face) to 3.2 min (12 faces) on 16 vCPUs, summing to 4.9 min.", "r²SCAN relaxation in a fixed cell, 4 runs (cell with vacuum): from 14 s (15 atoms, 81 k-points, 5 steps) to 56 s (40 atoms, 30 k-points, 5 steps) on 16 vCPUs (AMD EPYC), summing to 2.5 min.", "r²SCAN single point, 4 runs: from 86 s (5 atoms, 2,548 k-points) to 2.4 min (5 atoms, 2,450 k-points) on 4 vCPUs (Intel Xeon), summing to 7.2 min.", "r²SCAN single point, 5 runs: from 30 s (20 atoms, 196 k-points, cell with vacuum) to 2.5 min (40 atoms, 63 k-points, cell with vacuum) on 16 vCPUs, summing to 6.7 min.", "r²SCAN relaxation in a fixed cell (30 atoms, 49 k-points, cell with vacuum, 4 steps): 5.2 min on 16 vCPUs (Intel Xeon).", "r²SCAN single point (30 atoms, 100 k-points, cell with vacuum): 2.8 min on 16 vCPUs (Intel Xeon).", "Together these used 6.4 vCPU-hours.", "These runs were for 5 cuts of its faces together."]}}